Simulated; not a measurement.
{"material": "amorphous Al₈₇Si₁₃ oxide", "family": "amorphous high-κ oxides", "design": {"base": "Al", "second": "Si", "second_percent": 13, "third": null, "third_percent": 0, "fourth": null, "fourth_percent": 0, "nitrogen": 0}, "nominal_atomic_percent": {"Al": 33.92, "O": 61.01, "Si": 5.07}, "method": "One cell of this glass, which learned potentials quenched from the melt and DFT then relaxed. One cell's values scatter about the glass's. Springs kept the hot anions from pairing. So fast a quench leaves more disorder than a real glass has, and the composition may really crystallise or unmix. VASP then calculated the cells in r²SCAN+rVV10 at one k-point, without spin. A cell counts as relaxed if no force is over 0.15 eV/Å. A learned potential proposes how the ions follow a strain or a field, and directions in which it slides are pinned. That can leave one cell's modulus a fifth too high. The moduli are Voigt's averages, an upper bound. Neighbours are counted within 1.32 times the cation's usual distance to its three nearest anions, and their means are over the cations. The mean bond length averages each kind of bond's median. The formation energy is from the elements' crystals and molecules, whose runs had their own cutoff and k-meshes, with no correction. The electrons' responses are plain r²SCAN's. The spectrum is of independent electrons on a finer mesh, with the empty bands raised by HSE06's shift. Tauc's line is fitted where α is 30,000 to 200,000 per cm, and no gap is given where it ends well below the cells' lowest transitions. The index is at 633 nm, from ε∞ in a finite field, with that spectrum's dispersion.", "check_against_measurements": {"summary": "Against measurements on dense films and bulk glasses of oxides and oxynitrides, this method's mean error, and its root-mean-square error in a change, were: density 1% low and 5% (45 cases); Young's modulus 18% low and 21% (29 cases); index 1% high and 3% (34 cases); dielectric constant κ 3% low and 37% (76 cases); Tauc gap 13% low and 23% (31 cases, and 1 with no value). Over amorphous materials of all sorts, they were 1% high and 2% for 50 bond lengths, and 1% high and 13% for 53 coordination numbers. No formation energy or thermal conductivity was compared.", "properties": {"density": {"bar": "met", "least_change_taken_as_resolved": "12%"}, "Young's modulus": {"bar": "missed, with an error in a change of 21% (23% among films), against a bar of 11% and 64% for predicting no change", "least_change_taken_as_resolved": "26%"}, "refractive index": {"bar": "missed, with an error in a change of 4.1% among films, against a bar of 3.5% and 19% for predicting no change", "least_change_taken_as_resolved": "7%"}, "dielectric constant κ": {"bar": "missed, with an error in a change of 37% (45% among films), against a bar of 15% and 90% for predicting no change", "least_change_taken_as_resolved": "57%"}, "Tauc gap": {"bar": "missed, with an error in a change of 23%, against a bar of 9% and 39% for predicting no change", "least_change_taken_as_resolved": "26%"}, "mean bond length": {"bar": "missed, with an error in a change of 2.7% among films, against a bar of 2% and 22% for predicting no change", "least_change_taken_as_resolved": "4%"}, "mean coordination number": {"bar": "missed, with an error in a change of 13% (15% among films), against a bar of 10% and 69% for predicting no change", "least_change_taken_as_resolved": "17%"}}}, "atoms_in_the_cell": {"Al": 34, "O": 61, "Si": 5}, "density_g_per_cm3": 3.044, "youngs_modulus_gpa": 143.049, "mean_coordination": 4.436, "mean_bond_length_angstrom": 1.777, "formation_energy_ev_per_atom": -3.18, "bulk_modulus_gpa": 101.637, "shear_modulus_gpa": 56.522, "failures": [], "structure_from_the_learned_potential": {"cubic_cell_side_angstrom": 10.361, "positions_angstrom": {"Al": [[8.338, 9.017, 5.506], [0.829, 2.864, 10.25], [3.916, 7.603, 9.477], [2.931, 0.846, 1.086], [10.117, 4.417, 5.226], [2.791, 5.428, 4.1], [3.449, 3.403, 1.834], [1.641, 3.122, 7.624], [1.584, 0.18, 9.288], [8.635, 1.184, 1.103], [6.215, 8.13, 7.617], [5.902, 1.601, 2.452], [6.677, 2.97, 9.965], [7.124, 8.961, 10.142], [7.515, 5.317, 1.658], [4.019, 2.651, 4.915], [5.123, 9.037, 1.708], [1.872, 8.785, 1.198], [7.79, 6.137, 6.366], [0.417, 10.115, 6.622], [1.163, 1.999, 4.634], [0.316, 7.004, 5.695], [0.96, 7.704, 8.815], [8.681, 1.552, 5.913], [4.866, 2.674, 7.88], [4.929, 0.19, 9.041], [7.223, 3.804, 4.255], [5.24, 5.245, 6.125], [3.968, 4.62, 9.349], [4.488, 7.86, 4.711], [9.908, 3.72, 2.311], [10.201, 5.263, 8.236], [6.958, 5.627, 8.922], [5.632, 0.159, 5.857]], "O": [[0.729, 9.371, 8.267], [10.297, 6.619, 9.777], [2.107, 0.005, 6.249], [6.093, 10.237, 2.885], [6.957, 9.877, 8.38], [0.996, 1.766, 8.768], [6.739, 5.224, 5.174], [7.889, 2.169, 8.873], [2.113, 2.536, 1.044], [5.113, 7.765, 3.067], [3.32, 3.742, 3.634], [6.927, 7.419, 9.277], [10.135, 8.72, 5.676], [5.339, 1.94, 9.467], [3.018, 8.734, 4.488], [5.468, 8.758, 5.891], [0.314, 3.349, 3.86], [3.203, 6.136, 2.587], [3.625, 6.134, 8.668], [5.702, 4.211, 8.711], [7.077, 2.071, 1.192], [2.276, 8.124, 9.918], [9.254, 5.97, 5.379], [3.261, 0.465, 9.646], [0.452, 4.945, 1.498], [2.317, 2.675, 5.834], [5.062, 0.987, 7.283], [5.933, 5.458, 2.337], [7.919, 8.469, 3.961], [2.031, 0.826, 3.689], [0.689, 6.697, 7.403], [0.279, 4.019, 6.845], [8.475, 3.188, 5.373], [3.38, 9.553, 1.766], [8.574, 10.322, 10.123], [7.427, 0.323, 5.552], [1.237, 5.753, 4.807], [4.275, 1.81, 1.884], [4.055, 6.168, 5.201], [8.427, 5.385, 7.909], [4.694, 8.757, 8.423], [4.088, 4.523, 0.701], [4.867, 3.527, 6.224], [9.81, 2.492, 1.001], [8.743, 6.49, 1.546], [8.253, 4.137, 2.82], [7.363, 4.622, 0.048], [6.059, 6.284, 7.283], [9.173, 0.54, 7.393], [5.635, 9.877, 0.208], [1.23, 0.011, 0.674], [3.262, 3.345, 8.331], [7.204, 8.53, 1.476], [0.745, 7.632, 1.763], [8.671, 0.239, 2.541], [4.698, 7.38, 0.718], [5.935, 2.65, 3.896], [7.806, 7.903, 6.705], [4.267, 0.805, 4.848], [10.255, 1.063, 5.38], [0.906, 4.209, 9.162]], "Si": [[7.588, 9.425, 2.753], [4.691, 6.439, 2.07], [10.264, 6.436, 1.09], [8.154, 0.609, 8.655], [2.81, 10.281, 4.802]]}}, "structure_relaxed_by_dft": {"cubic_cell_side_angstrom": 10.352, "positions_angstrom": {"Al": [[8.337, 9.007, 5.501], [0.827, 2.857, 10.23], [3.898, 7.596, 9.463], [2.939, 0.852, 1.074], [10.111, 4.418, 5.22], [2.785, 5.42, 4.095], [3.44, 3.406, 1.829], [1.644, 3.115, 7.606], [1.587, 0.176, 9.273], [8.639, 1.184, 1.105], [6.208, 8.124, 7.609], [5.898, 1.602, 2.451], [6.676, 2.97, 9.956], [7.117, 8.951, 10.135], [7.507, 5.313, 1.662], [4.032, 2.65, 4.903], [5.12, 9.025, 1.707], [1.87, 8.788, 1.211], [7.782, 6.135, 6.36], [0.417, 10.108, 6.619], [1.17, 2.003, 4.628], [0.321, 7.003, 5.681], [0.949, 7.695, 8.81], [8.678, 1.553, 5.913], [4.862, 2.663, 7.872], [4.932, 0.185, 9.028], [7.216, 3.803, 4.253], [5.23, 5.239, 6.131], [3.949, 4.62, 9.334], [4.483, 7.845, 4.708], [9.904, 3.72, 2.31], [10.191, 5.253, 8.222], [6.949, 5.624, 8.917], [5.633, 0.157, 5.84]], "O": [[0.722, 9.361, 8.262], [10.286, 6.613, 9.778], [2.111, 10.351, 6.255], [6.086, 10.228, 2.885], [6.941, 9.864, 8.379], [0.999, 1.762, 8.748], [6.729, 5.218, 5.176], [7.888, 2.174, 8.86], [2.115, 2.536, 1.031], [5.102, 7.751, 3.061], [3.317, 3.737, 3.625], [6.924, 7.411, 9.274], [10.129, 8.716, 5.664], [5.347, 1.934, 9.456], [3.011, 8.717, 4.488], [5.464, 8.747, 5.884], [0.315, 3.347, 3.858], [3.186, 6.131, 2.582], [3.599, 6.131, 8.646], [5.688, 4.214, 8.709], [7.074, 2.063, 1.19], [2.267, 8.123, 9.916], [9.245, 5.968, 5.376], [3.264, 0.466, 9.628], [0.46, 4.951, 1.509], [2.327, 2.673, 5.825], [5.066, 0.979, 7.272], [5.924, 5.448, 2.334], [7.903, 8.453, 3.964], [2.028, 0.821, 3.685], [0.676, 6.692, 7.396], [0.281, 4.011, 6.838], [8.463, 3.187, 5.371], [3.383, 9.553, 1.759], [8.568, 10.313, 10.118], [7.423, 0.321, 5.545], [1.237, 5.741, 4.807], [4.276, 1.819, 1.873], [4.052, 6.152, 5.191], [8.417, 5.376, 7.9], [4.687, 8.745, 8.413], [4.075, 4.535, 0.698], [4.874, 3.516, 6.225], [9.806, 2.496, 0.998], [8.732, 6.488, 1.559], [8.247, 4.132, 2.822], [7.359, 4.617, 0.051], [6.056, 6.283, 7.28], [9.16, 0.521, 7.385], [5.629, 9.865, 0.207], [1.233, 0.021, 0.67], [3.258, 3.334, 8.323], [7.188, 8.52, 1.477], [0.738, 7.642, 1.777], [8.666, 0.24, 2.545], [4.684, 7.372, 0.709], [5.924, 2.65, 3.895], [7.798, 7.901, 6.704], [4.266, 0.802, 4.84], [10.258, 1.075, 5.389], [0.904, 4.209, 9.158]], "Si": [[7.582, 9.413, 2.755], [4.677, 6.424, 2.059], [10.256, 6.44, 1.101], [8.144, 0.607, 8.648], [2.809, 10.267, 4.801]]}}, "run_times": ["melt and quench on the learned potential PET-MAD-S 1.6, 6 runs (100 atoms): 3,841 to 6,827 s each on 4 vCPUs (AMD EPYC, Intel Xeon).", "r²SCAN+rVV10 relaxation in VASP, 6 runs (100 atoms): 199 to 306 s each on 16 vCPUs (AMD EPYC, Intel Xeon).", "r²SCAN response to a field in VASP, 4 runs (100 atoms): 423 to 1,139 s each on 16 vCPUs (AMD EPYC, Intel Xeon).", "r²SCAN+rVV10 force constants in VASP, 4 runs (100 atoms): 353 to 454 s each on 16 vCPUs (AMD EPYC, Intel Xeon).", "r²SCAN+rVV10 elastic constants in VASP, 6 runs (100 atoms): 523 to 879 s each on 16 vCPUs (AMD EPYC, Intel Xeon).", "HSE06 levels in VASP, 4 runs (100 atoms): 69 to 143 s each on 16 vCPUs (AMD EPYC, Intel Xeon).", "r²SCAN optical spectrum in VASP, 4 runs (100 atoms): 275 to 528 s each on 16 vCPUs (AMD EPYC, Intel Xeon)."]}